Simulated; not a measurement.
{"formula": "Tl3Ce3InS8", "space_group": "R-3m", "property": "plasma frequency and Fermi velocity", "method": {"name": "r²SCAN+rVV10", "program": "The DFT code and BoltzTraP2 26.3.1", "known_error": "In our tests on 28 metals, its plasma frequencies missed the measured ones by 13% in the median and were mostly too high, most of all in the magnets Fe and FeSn, at 1.7 and 2.6 times the measured."}, "notes": ["BoltzTraP2 interpolated the bands from 1025 irreducible k-points. The sums over the Fermi surface are at 300 K, without spin–orbit coupling, averaged over magnetic domains. The plasma frequency is Drude's, unscreened. All electrons are taken to have one mean free path λ, which isn't calculated. Correlations that make electrons heavier are left out.", "These are the figures of the magnetic order that is given, and can change much with that order.", "Where Ce's 4f states lie at the Fermi level, their correlation can make the real velocity and plasma frequency far lower.", "The remaining notes are on the crystal's structure and ground state.", "r²SCAN leaves the 4f electron of trivalent Ce at the Fermi level, which can make an insulator a metal. A partly filled 4f shell has several states in r²SCAN, and a calculation can end in one that is up to 0.1 eV per atom above the lowest.", "r²SCAN+rVV10 can give a metal moments that are too large, or that the real one lacks, and can choose the wrong order."], "caution": "Some of these results are doubtful; see the notes after them.", "structure": {"cell": {"a": 8.117, "c": 22.392}, "sites": [["Tl", "9d", 0.5, 0, 0.5], ["Ce", "9e", 0.5, 0, 0], ["In", "3a", 0, 0, 0], ["S", "6c", 0, 0, 0.265], ["S", "18h", 0.1599, 0.8401, 0.0658]], "relaxed_in": "r²SCAN+rVV10", "starting_structure": "a calculated one from the Alexandria database"}, "values": {"plasma_frequency_eV": 0.15, "rms_fermi_velocity_1e5_m_per_s": 0.12, "resistivity_times_mean_free_path_1e-16_ohm_m2": 343, "lowest_plasma_frequency_eV": 0.05, "highest_plasma_frequency_eV": 0.17, "resistivity_times_mean_free_path_along_best_axis_1e-16_ohm_m2": 254, "resistivity_times_mean_free_path_along_worst_axis_1e-16_ohm_m2": null, "spin_polarisation_of_current_percent": 93}, "ground_state": {"method": "r²SCAN+rVV10", "program": "dft", "energy_above_hull_meV_per_atom": 72, "magnetic_order": "ferrimagnetic", "kind_of_order_is_decided_in_this_method": false}, "notes_on_the_results": {"notes": ["The plasma frequency is 0.17 eV in the ab plane and 0.05 along c, with a root mean square of 0.15.", "The resistivity times λ is 254 × 10⁻¹⁶ Ω m² in the ab plane and 1200 along c, with a harmonic mean of 343. A product of over 999 isn't given as a value, since it is only rough, and the k-mesh's noise can make it far too low.", "The mean plasma frequency is 0.14 eV for the majority spin and 0.03 eV for the minority spin, which add in squares. In these sums the two spins have 0.96 and 0.57 states per eV and atom, with root-mean-square velocities of 0.15 and 0.037 × 10⁵ m/s. With one relaxation time, the current's spin polarisation is 93%, in favour of the majority spin.", "A plasma frequency under 0.2 eV may be mostly the k-mesh's noise.", "The remaining notes are on the crystal's structure and ground state.", "The magnetic order is undecided, since the lowest states are too close to rank with confidence.", "The magnetic order is in doubt, since the runs that ranked the orders may have filled the orbitals differently.", "The ground state's Fermi level lies less than 0.1 eV above a gap of about 0.7 eV, with 2 electrons between them for every 15 atoms, and less than 0.1 eV below a gap of about 0.6 eV, with 1 hole between them for every 15 atoms."]}, "run_times": {"this_property": ["r²SCAN+rVV10 single point with band energies, 8 runs (15 atoms, 6×6×6 k-mesh, spin-polarised): from 10 min (bands at 56 k-points) to 24 min (bands at 513 k-points) on 16 vCPUs (Intel Xeon), summing to 2.0 h.", "BoltzTraP2, band interpolation and Boltzmann transport, 4 runs (15 atoms, 3 bands): from 2 s (56 irreducible k-points) to 4 s (1,025 irreducible k-points) on 4 vCPUs (AMD EPYC), summing to 10 s.", "Together these used 32 vCPU-hours."]}}